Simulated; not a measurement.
{"formula": "RbH2BrF8", "space_group": "C2/m", "property": "spin–orbit splittings at the band edges", "method": {"name": "r²SCAN with spin–orbit coupling", "program": "dft", "known_error": "In our tests on 11 semiconductors with no atom heavier than tellurium, r²SCAN's split-off energies were typically 5% under the measured ones (in Carrier and Wei, arXiv:cond-mat/0403409), while its gaps are usually too narrow, and its spin splittings have had only one test against measurement (Sakano et al., arXiv:1205.3005)."}, "notes": ["The bands, and so the gap, were made self-consistent with spin–orbit coupling, with no atom moved.", "The crystal has an inversion, which with time reversal keeps every level twofold, so no band's spins are split.", "Coordinates of k are in the reciprocal axes of the conventional cell.", "The remaining notes are on the crystal's structure and ground state.", "The gap of a halide in r²SCAN is typically 25 to 35% too narrow, by our tests."], "structure": {"cell": {"a": 8.747, "b": 5.475, "c": 7.897, "beta": 102.25}, "sites": [["Rb", "2a", 0, 0, 0], ["H", "4i", 0.2985, 0, 0.763], ["Br", "2c", 0, 0, 0.5], ["F", "4i", 0.2219, 0, 0.5534], ["F", "4i", 0.3182, 0, 0.8859], ["F", "8j", 0.0029, 0.2367, 0.6718]], "relaxed_in": "r²SCAN", "starting_structure": "a calculated one from the Alexandria database"}, "values": {"r²SCAN_gap_without_the_coupling_eV": 4.11, "r²SCAN_gap_with_the_coupling_eV": 3.99, "valence_top_at": "near k = (0.03, 0.54, −0.33)", "conduction_bottom_at": "zone-boundary point k = (0, 0, 0.5)", "valence_spin_splitting_meV": 0, "valence_spin_splitting_coefficient_α_eV_Å": 0, "conduction_spin_splitting_meV": 0, "conduction_spin_splitting_coefficient_α_eV_Å": 0}, "ground_state": {"method": "r²SCAN", "program": "dft", "energy_above_hull_meV_per_atom": 39, "magnetic_order": "none"}, "notes_on_the_results": {"notes": ["Without the coupling, the conduction edge at Γ has three levels within 475 meV. With it, the second pair of levels there lies 502 meV higher than the first, and the third 701 meV higher. The closest fit to one threefold level has a split-off energy of 447 meV. That doesn't count as a value, since levels so far apart may be unrelated, and fit by chance.", "Without the coupling, the valence edge isn't a threefold level that lies clear of the other bands, so it gets no split-off energy."]}, "run_times": {"this_property": ["r²SCAN+SOC single point with band energies (12 atoms, 63 k-points, with a search for the band edges over many further k-points): 12 s on 16 vCPUs (Intel Xeon)."]}}